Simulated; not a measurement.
{"material": "amorphous In₈₈Sn₁₂ oxide", "family": "amorphous oxide semiconductors", "design": {"base": "In", "second": "Sn", "second_percent": 12, "third": null, "third_percent": 0, "fourth": null, "fourth_percent": 0}, "nominal_atomic_percent": {"In": 34.38, "O": 60.94, "Sn": 4.69}, "method": "One cell of this glass, which learned potentials quenched from the melt and DFT then relaxed. One cell's values scatter about the glass's. Springs kept the hot anions from pairing. So fast a quench leaves more disorder than a real glass has, and the composition may really crystallise or unmix. VASP then calculated the cells in r²SCAN+rVV10 at one k-point, without spin. A cell counts as relaxed if no force is over 0.15 eV/Å. A learned potential proposes how the ions follow a strain or a field, and directions in which it slides are pinned. That can leave one cell's modulus a fifth too high. The moduli are Voigt's averages, an upper bound. Neighbours are counted within 1.32 times the cation's usual distance to its three nearest anions, and their means are over the cations. The mean bond length averages each kind of bond's median. The formation energy is from the elements' crystals and molecules, whose runs had their own cutoff and k-meshes, with no correction. The electrons' responses are plain r²SCAN's. The spectrum is of independent electrons on a finer mesh, with the empty bands raised by HSE06's shift. Tauc's line is fitted where α is 30,000 to 200,000 per cm, and no gap is given where it ends well below the cells' lowest transitions. The index is at 633 nm, from ε∞ in a finite field, with that spectrum's dispersion.", "check_against_measurements": {"summary": "Against measurements on dense films and bulk glasses of oxides and oxynitrides, this method's mean error, and its root-mean-square error in a change, were: density 1% low and 5% (45 cases); Young's modulus 18% low and 21% (29 cases); index 1% high and 3% (34 cases); dielectric constant κ 3% low and 37% (76 cases); Tauc gap 13% low and 23% (31 cases, and 1 with no value). Over amorphous materials of all sorts, they were 1% high and 2% for 50 bond lengths, and 1% high and 13% for 53 coordination numbers. No formation energy or thermal conductivity was compared.", "properties": {"density": {"bar": "met", "least_change_taken_as_resolved": "12%"}, "Young's modulus": {"bar": "missed, with an error in a change of 21% (23% among films), against a bar of 11% and 64% for predicting no change", "least_change_taken_as_resolved": "26%"}, "refractive index": {"bar": "missed, with an error in a change of 4.1% among films, against a bar of 3.5% and 19% for predicting no change", "least_change_taken_as_resolved": "7%"}, "dielectric constant κ": {"bar": "missed, with an error in a change of 37% (45% among films), against a bar of 15% and 90% for predicting no change", "least_change_taken_as_resolved": "57%"}, "mean bond length": {"bar": "missed, with an error in a change of 2.7% among films, against a bar of 2% and 22% for predicting no change", "least_change_taken_as_resolved": "4%"}, "mean coordination number": {"bar": "missed, with an error in a change of 13% (15% among films), against a bar of 10% and 69% for predicting no change", "least_change_taken_as_resolved": "17%"}}}, "atoms_in_the_cell": {"In": 34, "O": 61, "Sn": 5}, "density_g_per_cm3": 6.875, "youngs_modulus_gpa": 128.313, "mean_coordination": 5.795, "mean_bond_length_angstrom": 2.165, "formation_energy_ev_per_atom": -1.796, "bulk_modulus_gpa": 123.523, "shear_modulus_gpa": 48.352, "failures": [], "structure_from_the_learned_potential": {"cubic_cell_side_angstrom": 10.985, "positions_angstrom": {"In": [[7.73, 0.718, 10.065], [9.208, 1.536, 5.395], [2.93, 7.176, 7.744], [6.47, 2.376, 3.547], [4.72, 0.3, 0.554], [10.965, 6.861, 8.671], [5.426, 5.103, 7.756], [10.912, 3.541, 10.806], [9.233, 7.875, 3.706], [9.253, 1.228, 2.233], [5.111, 9.906, 7.019], [3.801, 0.311, 3.665], [5.907, 3.413, 10.408], [3.591, 4.165, 5.199], [0.903, 9.911, 3.252], [0.9, 6.699, 5.01], [6.846, 9.958, 4.538], [3.157, 5.133, 10.375], [10.647, 0.967, 8.565], [0.972, 9.821, 6.4], [6.075, 5.692, 2.23], [7.001, 9.181, 1.179], [2.228, 9.973, 9.46], [8.579, 6.438, 6.416], [8.806, 6.149, 10.97], [3.845, 7.465, 4.69], [8.411, 9.429, 7.465], [0.562, 4.068, 7.522], [1.622, 1.276, 0.599], [3.657, 3.492, 2.114], [1.075, 2.037, 4.56], [0.745, 6.919, 1.56], [2.986, 2.03, 8.252], [9.941, 9.357, 10.962]], "O": [[3.191, 0.913, 10.226], [2.287, 8.067, 5.952], [6.132, 10.121, 10.39], [10.749, 6.286, 3.304], [4.726, 1.673, 2.212], [8.491, 5.884, 4.46], [4.97, 9.892, 2.169], [7.468, 4.992, 7.406], [1.818, 5.619, 8.676], [9.847, 2.732, 7.245], [10.837, 5.859, 6.614], [2.33, 8.284, 2.951], [6.951, 2.309, 8.504], [7.507, 8.698, 3.045], [2.547, 5.685, 4.293], [1.139, 8.549, 8.255], [3.583, 9.162, 10.865], [2.307, 0.096, 2.131], [2.65, 6.59, 0.817], [0.526, 10.737, 10.467], [2.007, 3.042, 6.422], [4.86, 9.337, 5.049], [8.054, 5.899, 1.944], [10.068, 10.954, 6.659], [7.48, 2.69, 5.52], [1.049, 2.669, 9.147], [10.898, 2.112, 1.337], [10.771, 7.341, 10.692], [4.604, 0.846, 7.631], [4.237, 3.718, 9.142], [10.945, 8.648, 4.827], [7.866, 0.649, 3.754], [5.605, 7.557, 0.571], [4.272, 6.149, 6.372], [10.35, 5.02, 1.148], [4.881, 4.638, 0.792], [4.521, 6.476, 9.165], [2.2, 3.539, 0.58], [9.112, 10.467, 9.141], [4.91, 3.443, 6.577], [4.881, 7.117, 3.004], [8.19, 3.1, 2.479], [2.017, 0.009, 4.884], [6.36, 1.662, 0.25], [8.213, 8.121, 10.838], [3.815, 9.009, 8.345], [7.54, 4.649, 10.107], [9.138, 7.551, 8.061], [5.336, 1.065, 4.832], [10.605, 0.649, 3.809], [8.13, 8.453, 5.599], [10.359, 3.32, 4.381], [7.037, 10.897, 6.583], [2.832, 2.693, 3.824], [9.329, 2.243, 9.875], [10.561, 8.778, 2.018], [8.548, 10.785, 0.89], [5.232, 4.175, 3.522], [1.629, 0.299, 7.86], [6.42, 8.555, 8.035], [10.102, 4.858, 9.198]], "Sn": [[5.31, 8.332, 9.697], [9.396, 4.649, 3.08], [8.513, 3.652, 8.555], [6.086, 1.812, 6.652], [3.846, 8.149, 1.603]]}}, "structure_relaxed_by_dft": {"cubic_cell_side_angstrom": 10.975, "positions_angstrom": {"In": [[7.725, 0.717, 10.053], [9.188, 1.529, 5.389], [2.933, 7.17, 7.739], [6.455, 2.371, 3.538], [4.725, 0.309, 0.557], [10.954, 6.862, 8.663], [5.43, 5.1, 7.76], [10.913, 3.541, 10.8], [9.222, 7.855, 3.699], [9.237, 1.227, 2.224], [5.106, 9.904, 7.007], [3.797, 0.292, 3.666], [5.891, 3.4, 10.416], [3.599, 4.157, 5.195], [0.886, 9.902, 3.253], [0.909, 6.694, 5.005], [6.842, 9.938, 4.515], [3.15, 5.129, 10.368], [10.64, 0.967, 8.558], [0.972, 9.812, 6.394], [6.08, 5.683, 2.233], [7.002, 9.166, 1.168], [2.231, 9.971, 9.452], [8.575, 6.431, 6.407], [8.795, 6.138, 10.948], [3.848, 7.453, 4.686], [8.408, 9.425, 7.449], [0.561, 4.064, 7.514], [1.625, 1.27, 0.609], [3.642, 3.501, 2.123], [1.073, 2.026, 4.577], [0.743, 6.912, 1.56], [2.988, 2.028, 8.253], [9.937, 9.348, 10.941]], "O": [[3.194, 0.917, 10.22], [2.296, 8.063, 5.948], [6.128, 10.122, 10.365], [10.748, 6.267, 3.308], [4.701, 1.677, 2.209], [8.473, 5.866, 4.458], [4.972, 9.885, 2.172], [7.468, 4.987, 7.401], [1.815, 5.612, 8.671], [9.837, 2.733, 7.238], [10.831, 5.856, 6.61], [2.32, 8.272, 2.947], [6.947, 2.295, 8.5], [7.503, 8.678, 3.031], [2.555, 5.676, 4.281], [1.139, 8.547, 8.249], [3.581, 9.16, 10.858], [2.297, 0.081, 2.137], [2.647, 6.588, 0.812], [0.528, 10.735, 10.459], [2.012, 3.038, 6.421], [4.847, 9.343, 5.029], [8.056, 5.903, 1.938], [10.062, 10.943, 6.648], [7.47, 2.687, 5.508], [1.052, 2.674, 9.14], [10.883, 2.102, 1.333], [10.777, 7.345, 10.681], [4.606, 0.845, 7.645], [4.229, 3.712, 9.143], [10.936, 8.638, 4.824], [7.838, 0.643, 3.73], [5.606, 7.549, 0.563], [4.281, 6.147, 6.368], [10.345, 5.012, 1.149], [4.869, 4.639, 0.797], [4.516, 6.472, 9.162], [2.187, 3.537, 0.584], [9.111, 10.456, 9.129], [4.908, 3.445, 6.586], [4.885, 7.112, 3.001], [8.182, 3.103, 2.475], [2.013, 0.008, 4.886], [6.378, 1.663, 0.28], [8.208, 8.109, 10.812], [3.815, 9.006, 8.337], [7.515, 4.644, 10.096], [9.126, 7.547, 8.053], [5.304, 1.092, 4.837], [10.585, 0.647, 3.807], [8.125, 8.445, 5.581], [10.344, 3.308, 4.376], [7.037, 10.892, 6.564], [2.81, 2.703, 3.822], [9.322, 2.242, 9.874], [10.541, 8.767, 2.016], [8.543, 10.766, 0.883], [5.229, 4.174, 3.528], [1.633, 0.303, 7.852], [6.422, 8.544, 8.018], [10.083, 4.866, 9.198]], "Sn": [[5.314, 8.329, 9.68], [9.393, 4.641, 3.078], [8.503, 3.647, 8.554], [6.077, 1.813, 6.646], [3.844, 8.142, 1.6]]}}, "run_times": ["melt and quench on the learned potential PET-MAD-S 1.6 (with VASP's single points, to correct its pressure), 6 runs (97 to 100 atoms): 2,501 to 8,519 s each on 16 vCPUs (AMD EPYC, Intel Xeon).", "r²SCAN+rVV10 relaxation in VASP, 6 runs (97 to 100 atoms): 576 to 4,510 s each on 16 vCPUs (AMD EPYC, Intel Xeon).", "r²SCAN response to a field in VASP, 4 runs (97 to 100 atoms): 1,912 to 3,758 s each on 16 vCPUs (AMD EPYC).", "r²SCAN+rVV10 force constants in VASP, 4 runs (97 to 100 atoms): 875 to 1,712 s each on 16 vCPUs (AMD EPYC, Intel Xeon).", "r²SCAN+rVV10 elastic constants in VASP, 6 runs (97 to 100 atoms): 1,276 to 2,163 s each on 16 vCPUs (AMD EPYC, Intel Xeon).", "HSE06 levels in VASP, 4 runs (97 to 100 atoms): 202 to 352 s each on 16 vCPUs (AMD EPYC, Intel Xeon).", "r²SCAN optical spectrum in VASP, 4 runs (97 to 100 atoms): 1,384 to 2,210 s each on 16 vCPUs (AMD EPYC)."]}